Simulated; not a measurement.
{"material": "amorphous Zr₀.₈Mg₀.₂O₁.₈ on GaN", "family": "amorphous insulators on GaN and silicon carbide", "design": {"channel": "GaN", "host": "Zr", "guest": "Mg", "share": 0.2, "nitrogen": 0}, "what": "one cell of amorphous Zr₀.₈Mg₀.₂O₁.₈", "formula": "Mg7Zr28O63", "method": "Quenched from the melt with the learned potential PET-MAD, which also gave the vibrations, and relaxed with its cell in r²SCAN (our DFT code). The gap with vibrations is from one snapshot, so its difference from the gap at rest is noisy. A gap is at Γ. It passes over one filled level for every 20 anions, and up to as many empty ones that are spread over fewer than ten atoms. The optical permittivity is from r²SCAN in VASP.", "check_against_measurements": {"summary": "Barriers for holes were compared with 18 photoemission values from three groups, mostly of simple oxides on GaN. A change of insulator within one group's values was 0.63 eV off, against 1.03 eV for predicting no change, but among the metal oxides alone it was hardly better than predicting no change. Barriers for electrons failed the same check (1.6 eV off, no better than no change), and oxynitrides, the interface's own dipole and the other properties are unchecked.", "properties": {"barrier for holes": {"bar": "missed, with an error in a change of 0.63 eV, where 0.5 was allowed and predicting no change gives 1.03", "least_change_taken_as_resolved": "0.65 eV"}}, "failed": {"barrier for electrons": "an error in a change of 1.63 eV, against a bar of 0.50 and 1.60 for predicting no change"}}, "known_limit": "Against 12 measured cases on GaN and SiC, ten of this method's conduction edges were within about 0.8 eV, as often high as low. MgO's was about 3 eV too low, and that of an oxide of Al and Ti 1.5 eV too high. So a change in the barrier for electrons between insulators was no better than predicting none.", "caveats": ["By our own rule, a cell is partly crystallised if its cations' strongest Bragg peak is over half a perfect crystal's. Glassy ones have 0.15 to 0.4 of it, and some lie between.", "The hybrid's gaps of these glasses can miss those of real films by about 2 eV either way. Silica's is 9.9 eV against a measured 8.9 (Afanas'ev and Stesmans, 2000), and MgO's barriers on GaN are 2.3 eV for holes and 0.1 for electrons, against a measured 1.2 and 2.8 (Supardan and colleagues, 2019)."], "quench_ps": 14.4, "partly_crystallised": false, "density_g_cm3": 4.781, "optical_permittivity_zz": 3.966, "gap_ev": {"r2scan": 4.349, "hse06": 5.423, "dielectric_dependent_pbe0": 6.21, "dielectric_dependent_pbe0_with_vibrations": 6.017}, "cations": {"Mg": {"anions_around": 4.857, "median_bond_angstrom": 2.042}, "Zr": {"anions_around": 6.25, "median_bond_angstrom": 2.105}}, "largest_force_left_ev_angstrom": 0.036, "structure_from_learned_potential": {"lattice_angstrom": [[10.925, 0.0, 0.0], [0.0, 10.925, 0.0], [0.0, 0.0, 10.925]], "sites_fractional": [["Mg", 0.2594, 0.7127, 0.4032], ["Zr", 0.7465, 0.2852, 0.3288], ["Mg", 0.1789, 0.2929, 0.6889], ["Zr", 0.2843, 0.7648, 0.9015], ["Zr", 0.2559, 0.0126, 0.3553], ["O", 0.1203, 0.338, 0.5209], ["O", 0.5639, 0.3321, 0.8218], ["Zr", 0.7837, 0.8853, 0.0869], ["O", 0.8225, 0.3098, 0.1579], ["O", 0.011, 0.9477, 0.7685], ["O", 0.1544, 0.3852, 0.2509], ["O", 0.0642, 0.4013, 0.7871], ["O", 0.5032, 0.1203, 0.9324], ["Zr", 0.5356, 0.0683, 0.1137], ["O", 0.8992, 0.6944, 0.7564], ["O", 0.9518, 0.7867, 0.0643], ["O", 0.1479, 0.0723, 0.2048], ["O", 0.3969, 0.6616, 0.2924], ["Zr", 0.7702, 0.5924, 0.6552], ["O", 0.9345, 0.3382, 0.367], ["Zr", 0.5029, 0.5464, 0.4269], ["O", 0.51, 0.4161, 0.0299], ["Mg", 0.2532, 0.3913, 0.413], ["O", 0.4097, 0.2175, 0.1307], ["Zr", 0.9886, 0.5087, 0.4505], ["O", 0.4008, 0.4111, 0.5455], ["Zr", 0.4448, 0.7919, 0.1511], ["Zr", 0.8576, 0.8786, 0.7319], ["O", 0.6256, 0.9388, 0.46], ["O", 0.5958, 0.245, 0.4595], ["O", 0.6298, 0.6837, 0.3899], ["O", 0.6083, 0.5012, 0.5972], ["O", 0.0066, 0.0394, 0.9842], ["O", 0.6082, 0.8882, 0.1445], ["O", 0.3032, 0.1955, 0.3451], ["Zr", 0.8892, 0.1551, 0.0586], ["Zr", 0.3959, 0.5175, 0.1432], ["O", 0.8947, 0.0043, 0.1806], ["O", 0.7172, 0.061, 0.0163], ["O", 0.9099, 0.5515, 0.2761], ["Zr", 0.5411, 0.3187, 0.6243], ["O", 0.7803, 0.5841, 0.05], ["O", 0.112, 0.6723, 0.8931], ["O", 0.3075, 0.3665, 0.7977], ["Zr", 0.6635, 0.157, 0.84], ["Zr", 0.8936, 0.3329, 0.7488], ["Zr", 0.005, 0.1934, 0.4887], ["Zr", 0.1833, 0.4929, 0.8914], ["O", 0.8497, 0.9413, 0.5511], ["O", 0.697, 0.7605, 0.6222], ["Zr", 0.6973, 0.0767, 0.5567], ["O", 0.3538, 0.9269, 0.4944], ["O", 0.8207, 0.1526, 0.4407], ["O", 0.4128, 0.6663, 0.5358], ["O", 0.2748, 0.4086, 0.0371], ["O", 0.317, 0.6057, 0.8132], ["Zr", 0.2199, 0.2322, 0.153], ["Zr", 0.3982, 0.2837, 0.9339], ["O", 0.1549, 0.5724, 0.4373], ["O", 0.1766, 0.8449, 0.2888], ["O", 0.6225, 0.1733, 0.2349], ["O", 0.7622, 0.8241, 0.9077], ["O", 0.7968, 0.7825, 0.2575], ["O", 0.9849, 0.1957, 0.6685], ["Mg", 0.4413, 0.577, 0.6923], ["Zr", 0.9887, 0.4129, 0.1721], ["Zr", 0.77, 0.8104, 0.4444], ["O", 0.5797, 0.6234, 0.8191], ["O", 0.5152, 0.1316, 0.6623], ["O", 0.4532, 0.8253, 0.9667], ["O", 0.7206, 0.0136, 0.7405], ["O", 0.3115, 0.6666, 0.0718], ["O", 0.4002, 0.9666, 0.2096], ["O", 0.4909, 0.8763, 0.7077], ["O", 0.1125, 0.0568, 0.4571], ["O", 0.6655, 0.4552, 0.3287], ["O", 0.02, 0.5039, 0.0146], ["Zr", 0.1508, 0.0321, 0.8625], ["Mg", 0.4704, 0.2507, 0.3114], ["Mg", 0.5159, 0.8148, 0.5398], ["Zr", 0.3707, 0.0022, 0.663], ["O", 0.2428, 0.1702, 0.9669], ["O", 0.7933, 0.4886, 0.8235], ["O", 0.2608, 0.9012, 0.7787], ["O", 0.2406, 0.1267, 0.719], ["O", 0.8224, 0.24, 0.8994], ["O", 0.4114, 0.4256, 0.3058], ["Zr", 0.0742, 0.9137, 0.1418], ["Mg", 0.5869, 0.807, 0.8393], ["O", 0.8746, 0.6576, 0.4984], ["Zr", 0.7322, 0.608, 0.2353], ["O", 0.0419, 0.2594, 0.0814], ["Zr", 0.9308, 0.653, 0.938], ["Zr", 0.6428, 0.5107, 0.94], ["O", 0.727, 0.2472, 0.6728], ["O", 0.562, 0.6242, 0.1242], ["O", 0.1947, 0.8996, 0.0059], ["O", 0.8819, 0.4461, 0.5979]]}, "structure_after_r2scan": {"lattice_angstrom": [[10.88, 0.046, -0.477], [0.046, 11.017, 0.097], [-0.477, 0.097, 10.837]], "sites_fractional": [["Mg", 0.2566, 0.7062, 0.3915], ["Zr", 0.7523, 0.2815, 0.3295], ["Mg", 0.1878, 0.3169, 0.7052], ["Zr", 0.2568, 0.7851, 0.8821], ["Zr", 0.2655, 0.0177, 0.3558], ["O", 0.1298, 0.3419, 0.5311], ["O", 0.5683, 0.326, 0.8115], ["Zr", 0.7805, 0.8824, 0.0915], ["O", 0.8219, 0.3, 0.161], ["O", 0.0075, 0.9256, 0.7784], ["O", 0.1513, 0.3802, 0.2549], ["O", 0.0676, 0.4106, 0.8022], ["O", 0.498, 0.119, 0.9236], ["Zr", 0.5321, 0.0645, 0.1107], ["O", 0.8917, 0.6848, 0.7672], ["O", 0.9492, 0.787, 0.0776], ["O", 0.1488, 0.0773, 0.2011], ["O", 0.387, 0.6597, 0.2795], ["Zr", 0.7839, 0.583, 0.6435], ["O", 0.9405, 0.3335, 0.374], ["Zr", 0.5012, 0.5537, 0.4268], ["O", 0.5103, 0.4083, 0.0232], ["Mg", 0.2589, 0.3857, 0.4156], ["O", 0.4066, 0.2103, 0.1222], ["Zr", 0.9967, 0.5048, 0.4557], ["O", 0.4051, 0.4182, 0.552], ["Zr", 0.4383, 0.7901, 0.1444], ["Zr", 0.8475, 0.8662, 0.7352], ["O", 0.6213, 0.9361, 0.4585], ["O", 0.6024, 0.2395, 0.4543], ["O", 0.6312, 0.6744, 0.381], ["O", 0.631, 0.4887, 0.5737], ["O", 0.001, 0.0475, 0.9757], ["O", 0.6019, 0.8857, 0.1348], ["O", 0.3144, 0.1974, 0.3416], ["Zr", 0.8893, 0.1517, 0.0647], ["Zr", 0.405, 0.5132, 0.1342], ["O", 0.903, 0.9989, 0.1805], ["O", 0.7155, 0.0563, 0.0137], ["O", 0.9128, 0.5473, 0.2787], ["Zr", 0.5587, 0.3214, 0.6152], ["O", 0.7728, 0.5631, 0.0476], ["O", 0.0964, 0.6889, 0.9115], ["O", 0.3151, 0.4134, 0.8044], ["Zr", 0.6612, 0.1486, 0.8369], ["Zr", 0.9003, 0.3293, 0.7631], ["Zr", 0.0168, 0.1949, 0.5072], ["Zr", 0.182, 0.5189, 0.9038], ["O", 0.848, 0.9314, 0.5552], ["O", 0.6962, 0.7507, 0.6154], ["Zr", 0.7026, 0.0745, 0.5544], ["O", 0.3655, 0.9486, 0.5093], ["O", 0.8325, 0.1503, 0.4534], ["O", 0.4135, 0.6699, 0.5312], ["O", 0.2726, 0.4033, 0.0405], ["O", 0.2652, 0.6398, 0.7764], ["Zr", 0.2178, 0.2391, 0.1508], ["Zr", 0.3809, 0.274, 0.9218], ["O", 0.1612, 0.5678, 0.4387], ["O", 0.1849, 0.8512, 0.29], ["O", 0.6279, 0.1653, 0.2335], ["O", 0.7532, 0.8085, 0.9148], ["O", 0.7917, 0.7774, 0.2577], ["O", 0.0258, 0.188, 0.7034], ["Mg", 0.3887, 0.5565, 0.6917], ["Zr", 0.9822, 0.4108, 0.1729], ["Zr", 0.7611, 0.8073, 0.4411], ["O", 0.5499, 0.6041, 0.8167], ["O", 0.5367, 0.1326, 0.6588], ["O", 0.4321, 0.8232, 0.9606], ["O", 0.7332, 0.0138, 0.7412], ["O", 0.3084, 0.6482, 0.0422], ["O", 0.4033, 0.9633, 0.211], ["O", 0.4987, 0.8849, 0.7254], ["O", 0.1289, 0.0726, 0.4627], ["O", 0.6691, 0.4471, 0.3159], ["O", 0.022, 0.5098, 0.0243], ["Zr", 0.1292, 0.056, 0.845], ["Mg", 0.4775, 0.2501, 0.3023], ["Mg", 0.5137, 0.8222, 0.5584], ["Zr", 0.3834, 0.0196, 0.68], ["O", 0.2222, 0.1825, 0.9614], ["O", 0.7911, 0.4761, 0.8122], ["O", 0.2478, 0.9356, 0.7673], ["O", 0.2944, 0.1724, 0.7458], ["O", 0.8159, 0.2412, 0.9047], ["O", 0.4153, 0.4251, 0.305], ["Zr", 0.0792, 0.9185, 0.1322], ["Mg", 0.5702, 0.7816, 0.8583], ["O", 0.8801, 0.6526, 0.4997], ["Zr", 0.7284, 0.6003, 0.2313], ["O", 0.0346, 0.2656, 0.0763], ["Zr", 0.9202, 0.654, 0.9533], ["Zr", 0.6376, 0.4833, 0.9205], ["O", 0.7436, 0.2431, 0.6719], ["O", 0.5577, 0.6314, 0.1258], ["O", 0.1923, 0.9129, 0.9992], ["O", 0.8974, 0.4346, 0.6018]]}, "run_times": ["r²SCAN and HSE06 on the channel's crystal in our DFT code (4 atoms): 11 s on 16 vCPUs (Intel Xeon).", "melt, quench and vibrations of the glass with PET-MAD, 6 runs (98 atoms): 1,348 to 2,539 s each on 4 vCPUs (AMD EPYC).", "r²SCAN relaxation of the glass in our DFT code, 6 runs (98 atoms): 128 to 372 s each on 16 vCPUs (AMD EPYC, Intel Xeon).", "levels of the glass in our DFT code, once with HSE06 and twice with dielectric-dependent PBE0, 6 runs (98 atoms): 221 to 658 s each on 16 vCPUs (AMD EPYC, Intel Xeon).", "melt and quench of the insulator on the channel with PET-MAD, 10 runs (289 atoms): 617 to 16,300 s each on 16 vCPUs (AMD EPYC, Intel Xeon).", "r²SCAN relaxation of the stack in our DFT code, 10 runs (379 atoms): 373 to 605 s each on 16 vCPUs (AMD EPYC, Intel Xeon)."]}